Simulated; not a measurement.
{"material": "AlN with Zn on 12.5% of the cation sites and Sn on 12.5% of the cation sites, stress-free", "wanted": "its permittivity, stiffness and piezoelectric constants", "series": ["AlN with 6 Zn on cation sites and 6 X on cation sites, in a cell of 48 formula units, stress-free: the element X changes", "AlN with 6 X on cation sites and 6 Sn on cation sites, in a cell of 48 formula units, stress-free: the element X changes", "AlN with n Zn on cation sites and n Sn on cation sites, in a cell of 48 formula units, stress-free: the number n changes"], "method": "Plane-wave PAW DFT in our DFT code, at 0 K, in a neutral periodic cell of 48 formula units, Al36Zn6Sn6N48, with a smooth cutoff centred at 570 eV (510 in HSE06). Structures were searched with the learned potential PET-MAD, and relaxed on the forces of r²SCAN+rVV10. The cations are in one fixed quasi-random arrangement. The cell's a and c are relaxed, and it keeps its hexagonal shape. Values in r²SCAN, PBEsol, LDA and HSE06 are each relaxed again in that functional, on its own lattice. Gaps are between the last filled and the first empty level on four k-points that include Γ, after a search for lower electronic states. Optical permittivities and Born charges are by perturbation theory, on k-points that our DFT code refines. The ions' harmonic response, the stiffness and the Berry phases are by finite differences on the k-point (¼, ¼, ¼), and in HSE06 on those four points.", "definitions": "Permittivities are relative and at fixed strain, stiffnesses are at fixed field, and piezoelectric constants are the proper ones. All are those of one domain, with no part from moving walls, hopping defects or a change of phase. Axis 3 is c, from a cation to the anion that it bonds along c, and the tensors are averaged about it. d33f = e33/C33 and e31f = e31 − e33·C13/C33 are a clamped film's, kt² = e33²/(e33² + ε₀·ε33·C33), and the sound speed is the longitudinal one at open circuit. The effective polar frequency is that at which one vibration with all the Born charges' strength would give the ions' part of the permittivity. The shifts are means along axis 3, for a field or a strain along it, and linearity is tested only there. Coordinations are Hoppe's effective ones.", "known_errors": ["Mean errors of r²SCAN+rVV10 against measurements at room temperature, with marks that were set beforehand: undoped wurtzites' stiffness, 5% on 15 values (mark 10%); undoped wurtzites' piezoelectric constants, 17% on 6 values (mark 20%); undoped wurtzites' static permittivity, 8% on 5 values (mark 15%); AlScN's stiffness, 5% on 14 values (mark 10%) and 8% on 6 changes with doping (mark 50%); AlScN's piezoelectric constants e, 10% on 11 values (mark 20%) and 22% on 2 changes with doping (mark 50%); AlScN's piezoelectric constants d, 13% on 7 values (mark 30%); d33 in wurtzite alloys other than AlScN, 57% on 4 values (mark 30%), which misses; their gain in d33, 37% on 6 changes with doping (mark 50%); AlN alloys' coupling, 36% on 7 values (mark 30%) and 65% on 2 changes with doping (mark 50%), which misses; AlN alloys' sound speed, 6% on 5 values (mark 7%) and 20% on 3 changes with doping (mark 50%); AlN alloys' static permittivity, 19% on 8 values (mark 20%); wurtzites' optical permittivity, 12% on 11 values (mark 10%) and 37% on 5 changes with doping (mark 50%), which misses.", "For AlN and its alloys alone, the sizes were off by these amounts: static permittivity −35 to +15% (9 values); constants e −13 to +24% (14 values); constants d −22 to +28% (9 values); coupling −4 to +94% (7 values); stiffness −16 to +14% (19 values); optical permittivity −6 to −3% (3 values).", "Most alloys' measured values are films' or resonators', and laboratories differ by up to about half, so that error may not all be the method's. Strained films, GaN's piezoelectric constants and hosts other than AlN, GaN and ZnO weren't checked against measurements.", "Against denser k-meshes, in three alloys, the semilocal permittivities, stiffnesses and e33 moved by 0.2% at most, and the shears' e by under 2%.", "In 8 polar cells VASP, along our DFT code's patterns of shifts, differed on average by 12.6% in the ions' part of ε33, 1.2% in e33 and 0.3% in C33.", "In 12 nitride alloys, the standard deviation between two or three quasi-random arrangements was 0 to 8% in e33, 1 to 12% in d33f and 0 to 5% in ε33."], "phases": {"wurtzite": {"static_permittivity_33": {"r²SCAN+rVV10": 10.56, "r²SCAN": 10.61, "PBEsol": 11.36, "LDA": 11.0, "HSE06": 10.38}, "static_permittivity_11": {"r²SCAN+rVV10": 8.89, "r²SCAN": 8.93, "PBEsol": 9.54, "LDA": 9.27, "HSE06": 8.74}, "optical_permittivity_33": {"r²SCAN+rVV10": 5.04, "r²SCAN": 5.02, "PBEsol": 5.59, "LDA": 5.44, "HSE06": 4.81}, "optical_permittivity_11": {"r²SCAN+rVV10": 4.78, "r²SCAN": 4.76, "PBEsol": 5.25, "LDA": 5.12, "HSE06": 4.59}, "e33_C_per_m2": {"r²SCAN+rVV10": 1.46, "r²SCAN": 1.39, "PBEsol": 1.49, "LDA": 1.56, "HSE06": 1.44}, "e31_C_per_m2": {"r²SCAN+rVV10": -0.62, "r²SCAN": -0.6, "PBEsol": -0.65, "LDA": -0.68, "HSE06": -0.61}, "e15_C_per_m2": {"r²SCAN+rVV10": -0.37, "r²SCAN": -0.34, "PBEsol": -0.39, "LDA": -0.41, "HSE06": -0.36}, "d33_pm_per_V": {"r²SCAN+rVV10": 5.8, "r²SCAN": 5.5, "PBEsol": 6.5, "LDA": 6.4, "HSE06": 5.7}, "d31_pm_per_V": {"r²SCAN+rVV10": -2.5, "r²SCAN": -2.4, "PBEsol": -2.8, "LDA": -2.8, "HSE06": -2.5}, "d15_pm_per_V": {"r²SCAN+rVV10": -3.7, "r²SCAN": -3.4, "PBEsol": -4.3, "LDA": -4.4, "HSE06": -3.6}, "d33f_pm_per_V": {"r²SCAN+rVV10": 4.24, "r²SCAN": 4.08, "PBEsol": 4.64, "LDA": 4.6, "HSE06": 4.22}, "e31f_C_per_m2": {"r²SCAN+rVV10": -1.07, "r²SCAN": -1.01, "PBEsol": -1.12, "LDA": -1.18, "HSE06": -1.05}, "thickness_coupling_kt2_percent": {"r²SCAN+rVV10": 6.2, "r²SCAN": 5.7, "PBEsol": 6.4, "LDA": 6.9, "HSE06": 6.2}, "C33_GPa": {"r²SCAN+rVV10": 344, "r²SCAN": 342, "PBEsol": 322, "LDA": 339, "HSE06": 341}, "C11_GPa": {"r²SCAN+rVV10": 356, "r²SCAN": 354, "PBEsol": 332, "LDA": 349, "HSE06": 356}, "C12_GPa": {"r²SCAN+rVV10": 134, "r²SCAN": 130, "PBEsol": 128, "LDA": 136, "HSE06": 132}, "C13_GPa": {"r²SCAN+rVV10": 105, "r²SCAN": 102, "PBEsol": 103, "LDA": 109, "HSE06": 104}, "C44_GPa": {"r²SCAN+rVV10": 99, "r²SCAN": 100, "PBEsol": 90, "LDA": 94, "HSE06": 101}, "sound_speed_along_c_km_per_s": {"r²SCAN+rVV10": 9.25, "r²SCAN": 9.22, "PBEsol": 8.98, "LDA": 9.13, "HSE06": 9.22}, "gap_eV": {"r²SCAN+rVV10": 1.77, "r²SCAN": 1.78, "PBEsol": 1.34, "LDA": 1.46, "HSE06": 2.71}, "lattice_constants_A": {"r²SCAN+rVV10": [3.171, 5.095], "r²SCAN": [3.176, 5.104], "PBEsol": [3.177, 5.106], "LDA": [3.151, 5.065], "HSE06": [3.174, 5.092]}, "what_explains_them_in_r²SCAN+rVV10": {"c_over_a": 1.607, "mean_u": 0.381, "least_and_most_buckling_of_a_column_A": [0.44, 0.7], "volume_per_cation_site_A3": 22.18, "density_g_per_cm3": 4.286, "by_element": {"Al": {"coordination": 3.9, "bond_A": 1.895, "bader_charge_e": 2.5, "born_charge_11_33_e": [2.58, 2.71], "shift_against_N_pm_per_MV_per_cm": 0.22, "shift_against_N_pm_per_percent_of_strain": 0.83}, "Sn": {"coordination": 4.0, "bond_A": 2.045, "bader_charge_e": 2.03, "born_charge_11_33_e": [3.22, 3.49], "shift_against_N_pm_per_MV_per_cm": 0.36, "shift_against_N_pm_per_percent_of_strain": 1.79}, "Zn": {"coordination": 3.9, "bond_A": 2.029, "bader_charge_e": 1.1, "born_charge_11_33_e": [1.82, 1.97], "shift_against_N_pm_per_MV_per_cm": 0.27, "shift_against_N_pm_per_percent_of_strain": 1.01}, "N": {"coordination": 3.9, "bond_A": 1.921, "bader_charge_e": -2.26, "born_charge_11_33_e": [-2.56, -2.71]}}, "largest_shear_stress_that_the_held_shape_leaves_GPa": 0.5, "effective_polar_frequency_11_33_per_cm": [602, 550], "ions'_part_of_the_permittivity_33": {"linear": 5.52, "between fields of ±1 MV/cm": 5.52}, "with_the_ions_clamped": {"e33_C_per_m2": -0.52, "C33_GPa": 446}, "ions'_part_of_e33_C_per_m2": {"linear": 1.98, "between strains of ±0.5%": 1.98}}}}, "changes": {"from": "AlN, stress-free", "the wurtzite phase's static permittivity along c": {"r²SCAN+rVV10": 1.41, "r²SCAN": 1.44, "PBEsol": 1.57, "LDA": 1.47, "HSE06": 1.23, "methods_agree_on_the_sign": "yes"}, "the wurtzite phase's e33, in C/m²": {"r²SCAN+rVV10": -0.05, "r²SCAN": -0.07, "PBEsol": -0.1, "LDA": -0.08, "HSE06": -0.09, "methods_agree_on_the_sign": "yes"}, "the wurtzite phase's d33 with its plane clamped, in pm/V": {"r²SCAN+rVV10": 0.32, "r²SCAN": 0.27, "PBEsol": 0.16, "LDA": 0.17, "HSE06": 0.2, "methods_agree_on_the_sign": "yes"}, "the wurtzite phase's thickness coupling kt², in %": {"r²SCAN+rVV10": -0.6, "r²SCAN": -0.7, "PBEsol": -1.2, "LDA": -1.0, "HSE06": -0.9, "methods_agree_on_the_sign": "yes"}, "the wurtzite phase's C33, in GPa": {"r²SCAN+rVV10": -40, "r²SCAN": -42, "PBEsol": -32, "LDA": -32, "HSE06": -40, "methods_agree_on_the_sign": "yes"}}, "r²SCAN+rVV10_structure_of_the_wurtzite_phase": {"cell_A": [[9.512, 0.0, 0.0], [0.0, 10.984, 0.0], [0.0, 0.0, 10.191]], "fractional_positions": {"Al": "0.9962 0.0040 0.9967; 0.1613 0.2489 0.0000; 0.0020 0.1618 0.2497; 0.1647 0.4102 0.2480; 0.9983 0.9999 0.5002; 0.1625 0.2458 0.5018; 0.0004 0.1671 0.7474; 0.1613 0.4115 0.7538; 0.9990 0.4976 0.9941; 0.9998 0.6706 0.2569; 0.1645 0.9265 0.2565; 0.9977 0.5006 0.5085; 0.1592 0.7581 0.5088; 0.9955 0.6659 0.7446; 0.1658 0.9229 0.7429; 0.3293 0.1656 0.2551; 0.4995 0.4086 0.2508; 0.5023 0.2432 0.5034; 0.3314 0.4951 0.9958; 0.5048 0.7547 0.9879; 0.5002 0.9283 0.2547; 0.5037 0.7594 0.5118; 0.4998 0.9189 0.7497; 0.8357 0.2464 0.9918; 0.6676 0.1585 0.2555; 0.6684 0.9972 0.4999; 0.8340 0.2437 0.5064; 0.6684 0.1632 0.7423; 0.8336 0.4145 0.7504; 0.6679 0.5025 0.9895; 0.8328 0.7540 0.9916; 0.8364 0.9234 0.2516; 0.6699 0.4990 0.5135; 0.8364 0.7542 0.5071; 0.6697 0.6692 0.7499; 0.8353 0.9191 0.7491", "Sn": "0.1623 0.7562 0.9862; 0.5007 0.2449 0.9940; 0.3316 0.6691 0.2459; 0.3322 0.4939 0.5091; 0.8369 0.4109 0.2505; 0.6704 0.6741 0.2528", "Zn": "0.3368 0.9998 0.0005; 0.3338 0.0014 0.5010; 0.3309 0.1628 0.7424; 0.5045 0.4119 0.7506; 0.3354 0.6718 0.7498; 0.6693 0.9931 0.9994", "N": "0.0001 0.0015 0.1869; 0.1616 0.2496 0.1897; 0.9968 0.1657 0.4363; 0.1515 0.4142 0.4335; 0.9975 0.0042 0.6860; 0.1520 0.2560 0.6839; 0.9991 0.1682 0.9374; 0.1632 0.4165 0.9435; 0.0096 0.5080 0.1853; 0.1538 0.7591 0.1940; 0.9975 0.6639 0.4425; 0.1519 0.9124 0.4372; 0.9986 0.4996 0.6931; 0.1525 0.7550 0.6926; 0.9875 0.6581 0.9336; 0.1554 0.9284 0.9297; 0.3313 0.0015 0.2053; 0.5036 0.2454 0.2013; 0.3314 0.1836 0.4369; 0.5144 0.4153 0.4364; 0.3337 0.9877 0.6929; 0.5114 0.2440 0.6832; 0.3188 0.1723 0.9431; 0.5011 0.4268 0.9508; 0.3327 0.4875 0.1919; 0.5014 0.7645 0.1800; 0.3332 0.6773 0.4494; 0.5132 0.9106 0.4359; 0.3221 0.4948 0.7040; 0.5125 0.7529 0.6913; 0.3417 0.6605 0.9590; 0.5008 0.9097 0.9318; 0.6696 0.9988 0.2009; 0.8330 0.2372 0.1833; 0.6709 0.1653 0.4405; 0.8334 0.4147 0.4521; 0.6709 0.9984 0.6866; 0.8347 0.2503 0.6907; 0.6793 0.1677 0.9285; 0.8335 0.4151 0.9436; 0.6581 0.4970 0.1824; 0.8466 0.7567 0.1841; 0.6685 0.6650 0.4531; 0.8350 0.9144 0.4393; 0.6801 0.5067 0.6937; 0.8341 0.7520 0.6908; 0.6701 0.6673 0.9420; 0.8468 0.9115 0.9339"}}, "run_times": ["one phase's search with PET-MAD, and its r²SCAN+rVV10 relaxations in our DFT code, 2 runs (96 atoms): 125 to 207 s each on 8 vCPUs (AMD EPYC).", "r²SCAN+rVV10 relaxations and responses to fields and strains, for 1 phase, in our DFT code (96 atoms): 1,023 s on 16 vCPUs (AMD EPYC).", "the phases relaxed again in r²SCAN, in our DFT code, with steps from PET-MAD (96 atoms): 35 s on 8 vCPUs (AMD EPYC).", "r²SCAN relaxations and responses to fields and strains, for 1 phase, in our DFT code (96 atoms): 968 s on 16 vCPUs (Intel Xeon).", "the phases relaxed again in PBEsol, in our DFT code, with steps from PET-MAD (96 atoms): 42 s on 8 vCPUs (Intel Xeon).", "PBEsol relaxations and responses to fields and strains, for 1 phase, in our DFT code (96 atoms): 585 s on 16 vCPUs (Intel Xeon).", "the phases relaxed again in LDA, in our DFT code, with steps from PET-MAD (96 atoms): 40 s on 8 vCPUs (AMD EPYC).", "LDA relaxations and responses to fields and strains, for 1 phase, in our DFT code (96 atoms): 365 s on 16 vCPUs (AMD EPYC).", "HSE06 relaxations and responses to fields and strains, for 1 phase, in our DFT code (96 atoms): 4,227 s on 16 vCPUs (AMD EPYC)."]}